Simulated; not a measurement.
{"series": "H, at the vacancy that O137 leaves in a stack of orthorhombic HfO₂(100) on amorphous SiO₂, and in stacks of the same bonding, by the share of Zr among Hf and Zr", "what_changes": "the share of Zr among Hf and Zr", "about": "These values are gathered from the members' own records, and the series may have further members that aren't given here. A pair of members is compared in the methods that have both. The methods disagree on it if two put it in opposite orders, each by more than any stated margin, and it's otherwise too close to tell if one is within that margin. Signs are counted likewise. A percentage is null where the mean size is within the margin. Agreement between methods doesn't show that they're right.", "quantities": [{"quantity": "the binding energy against the free atoms or radicals, in eV, with the Fermi level at mid-gap in the material that each member names", "methods_and_checks": [{"for": ["0%: a vacancy of O, with orthorhombic HfO₂"], "about": "Plane-wave PAW DFT, with waves that fade out about a cutoff of 510 eV and end at 561, the one k-point (¼, ¼, ¼) and 0.01 eV of Gaussian smearing. The meta-GGA r²SCAN and the screened hybrid HSE06 each relaxed all the atoms, at a fixed lattice. The learned potential PET-MAD proposed the forms. Each defect is in its lowest held charge, and a group such as OH is whole unless a note says otherwise. A layer's band edges are calculated apart, in the same functional on a k-mesh, and lined up by the potential at its inner atoms. They are the bulk material's, and lack a thin layer's confinement, though a monolayer's are those of the lone sheet. A crystal's have r²SCAN's shift from spin–orbit coupling, which nothing else has, and a glass's lie in the tails of its bands. Against 10 measured activation energies of H₂'s reaction with dangling bonds and of the H's loss, with zero-point terms, HSE06 was 0.35 eV off on average (16% of their size). That missed our marks, but beat predicting no change between like cases. The others' mean misses were: HISS 0.36 eV (17%), r²SCAN 0.39 eV (18%). At the Si and Ge of a channel, its barriers counted from H₂ in the gas were on average 0.33 eV too low (21%), and its energies to free an H atom 0.48 eV too high (18%). Some of the measured barriers count from H₂ dissolved in the oxide, which could move that first error by 0.1 eV (6%) either way. Those are all in Si, SiGe, SiC or SiO₂, and no other material's, passivant's or step's energy was checked. r²SCAN's anharmonic X–H stretches were on average 2.6% from 12 measured ones, some of them on free surfaces. That failed our check, as it did no better between like cases than predicting no change. Against 10 measured levels of dangling bonds at Si and SiC under SiO₂, HSE06 was 0.58 eV off on average (28% of the gap). That failed our check, as it did no better between like cases than predicting no change. On Si its +1/0 levels were on average 0.31 eV too low (28%), and its 0/−1 levels 0.13 eV too high (12%). On SiC those of a C adatom over a second-layer C, which may not be the measured centre, were 2.01 eV too high (62%). Against 46 measured levels of main-group defects in bulk crystals, placed in the middle of such stacks' channels, HSE06 gave a value for 43, and was 0.13 eV off on average (7% of the gap). That missed our marks, but beat predicting no change between like cases. Against 24 measured levels of transition metals placed likewise, HSE06 was 0.18 eV off on average (13% of the gap). That passed our check. Against 9 measured levels in insulators, which are less surely assigned, HSE06 gave a value for 7, and was 0.54 eV off on average (8% of the insulator's calculated gap), mostly too low. That missed our marks, but beat predicting no change between like cases. Against 36 measured valence offsets at insulators, HSE06 was 0.73 eV off on average (36% of their size), mostly too low. That missed our marks, but beat predicting no change between like cases. HSE06's isotropic hyperfine couplings were a median of 22% from 9 measured ones. That missed our marks, but beat predicting no change between like cases. For orthorhombic HfO₂(100) on amorphous SiO₂, the HSE06 barrier for holes from orthorhombic HfO₂ into amorphous SiO₂, as a mean over its interfaces, is 0.52 eV (52%) under the median of 2 laboratories' measurements."}, {"for": ["50%: a vacancy of O, with orthorhombic Hf₀.₅Zr₀.₅O₂"], "about": "Plane-wave PAW DFT, with waves that fade out about a cutoff of 510 eV and end at 561, the one k-point (¼, ¼, ¼) and 0.01 eV of Gaussian smearing. The meta-GGA r²SCAN and the screened hybrid HSE06 each relaxed all the atoms, at a fixed lattice. The learned potential PET-MAD proposed the forms. Each defect is in its lowest held charge, and a group such as OH is whole unless a note says otherwise. A layer's band edges are calculated apart, in the same functional on a k-mesh, and lined up by the potential at its inner atoms. They are the bulk material's, and lack a thin layer's confinement, though a monolayer's are those of the lone sheet. A crystal's have r²SCAN's shift from spin–orbit coupling, which nothing else has, and a glass's lie in the tails of its bands. Against 10 measured activation energies of H₂'s reaction with dangling bonds and of the H's loss, with zero-point terms, HSE06 was 0.35 eV off on average (16% of their size). That missed our marks, but beat predicting no change between like cases. The others' mean misses were: HISS 0.36 eV (17%), r²SCAN 0.39 eV (18%). At the Si and Ge of a channel, its barriers counted from H₂ in the gas were on average 0.33 eV too low (21%), and its energies to free an H atom 0.48 eV too high (18%). Some of the measured barriers count from H₂ dissolved in the oxide, which could move that first error by 0.1 eV (6%) either way. Those are all in Si, SiGe, SiC or SiO₂, and no other material's, passivant's or step's energy was checked. r²SCAN's anharmonic X–H stretches were on average 2.6% from 12 measured ones, some of them on free surfaces. That failed our check, as it did no better between like cases than predicting no change. Against 10 measured levels of dangling bonds at Si and SiC under SiO₂, HSE06 was 0.58 eV off on average (28% of the gap). That failed our check, as it did no better between like cases than predicting no change. On Si its +1/0 levels were on average 0.31 eV too low (28%), and its 0/−1 levels 0.13 eV too high (12%). On SiC those of a C adatom over a second-layer C, which may not be the measured centre, were 2.01 eV too high (62%). Against 46 measured levels of main-group defects in bulk crystals, placed in the middle of such stacks' channels, HSE06 gave a value for 43, and was 0.13 eV off on average (7% of the gap). That missed our marks, but beat predicting no change between like cases. Against 24 measured levels of transition metals placed likewise, HSE06 was 0.18 eV off on average (13% of the gap). That passed our check. Against 9 measured levels in insulators, which are less surely assigned, HSE06 gave a value for 7, and was 0.54 eV off on average (8% of the insulator's calculated gap), mostly too low. That missed our marks, but beat predicting no change between like cases. Against 36 measured valence offsets at insulators, HSE06 was 0.73 eV off on average (36% of their size), mostly too low. That missed our marks, but beat predicting no change between like cases. HSE06's isotropic hyperfine couplings were a median of 22% from 9 measured ones. That missed our marks, but beat predicting no change between like cases."}], "members": [{"member": "0%: a vacancy of O, with orthorhombic HfO₂", "note": "At mid-gap HSE06 has the charge +2 when bare, and +3 with the passivant. In HSE06's charge +3 the passivant has left the vacancy's neighbours, and bonds only to O229. The vacancy has itself moved or spread, so that charge's energies and levels include a rearrangement. In HSE06's charge +2 the passivant has left the vacancy's neighbours, and bonds only to O135. That charge's energies and levels are those of the open vacancy with the passivant beside it. This site's other passivants may count from the higher form, so their energies needn't compare with these. Bare: In HSE06's charge +2 the form given has rebonded, so that the defect left the site at which it was made, or spread into the glass. A level to a charge that stayed includes that rearrangement, which needn't be undone when the carrier returns. With the passivant: In HSE06's charge +3 the form given has rebonded, so that the defect left the site at which it was made, or spread into the glass. A level to a charge that stayed includes that rearrangement, which needn't be undone when the carrier returns.", "HSE06": 2.48, "HISS": 2.7, "r²SCAN": 2.29}, {"member": "50%: a vacancy of O, with orthorhombic Hf₀.₅Zr₀.₅O₂", "note": "At mid-gap HSE06 has the charge +2 when bare, and +3 with the passivant. In HSE06's charge +3 the passivant has left the vacancy's neighbours, and bonds only to O225. The vacancy has itself moved or spread, so that charge's energies and levels include a rearrangement. In HSE06's charge +2 the passivant has left the vacancy's neighbours, and bonds only to O135. That charge's energies and levels are those of the open vacancy with the passivant beside it. This site's other passivants may count from the higher form, so their energies needn't compare with these. Bare: In HSE06's charge +2 the form given has rebonded, so that the defect left the site at which it was made, or spread into the glass. A level to a charge that stayed includes that rearrangement, which needn't be undone when the carrier returns. With the passivant: In HSE06 these atoms have left their sites in the clean stack, by up to 2.2 Å: in charge +3, O244. The energies and levels of such a charge include that rearrangement.", "HSE06": 2.79, "HISS": 2.97, "r²SCAN": 2.57}], "agreement": {"margin": 0.05, "all methods": {"on_each_member's_sign": {"agree": 2, "disagree": 0}, "on_each_pair's_order": {"agree": 1, "disagree": 0}}, "HISS against HSE06": {"on_each_member's_sign": {"agree": 2, "disagree": 0}, "on_each_pair's_order": {"agree": 1, "disagree": 0}, "mean_difference": 0.2, "mean_absolute_difference_as_percent_of_the_mean_size": 7.6, "mean_absolute_difference_in_changes_between_members_as_percent_of_their_mean_size": 12.9}, "r²SCAN against HSE06": {"on_each_member's_sign": {"agree": 2, "disagree": 0}, "on_each_pair's_order": {"agree": 1, "disagree": 0}, "mean_difference": -0.205, "mean_absolute_difference_as_percent_of_the_mean_size": 7.8, "mean_absolute_difference_in_changes_between_members_as_percent_of_their_mean_size": 9.7}}}, {"quantity": "the energy that passivation takes up, in eV, with atoms exchanged with their elements and the Fermi level at mid-gap in the material that each member names", "methods_and_checks": [{"for": ["0%: a vacancy of O, with orthorhombic HfO₂"], "about": "Plane-wave PAW DFT, with waves that fade out about a cutoff of 510 eV and end at 561, the one k-point (¼, ¼, ¼) and 0.01 eV of Gaussian smearing. The meta-GGA r²SCAN and the screened hybrid HSE06 each relaxed all the atoms, at a fixed lattice. The learned potential PET-MAD proposed the forms. Each defect is in its lowest held charge, and a group such as OH is whole unless a note says otherwise. A layer's band edges are calculated apart, in the same functional on a k-mesh, and lined up by the potential at its inner atoms. They are the bulk material's, and lack a thin layer's confinement, though a monolayer's are those of the lone sheet. A crystal's have r²SCAN's shift from spin–orbit coupling, which nothing else has, and a glass's lie in the tails of its bands. Against 10 measured activation energies of H₂'s reaction with dangling bonds and of the H's loss, with zero-point terms, HSE06 was 0.35 eV off on average (16% of their size). That missed our marks, but beat predicting no change between like cases. The others' mean misses were: HISS 0.36 eV (17%), r²SCAN 0.39 eV (18%). At the Si and Ge of a channel, its barriers counted from H₂ in the gas were on average 0.33 eV too low (21%), and its energies to free an H atom 0.48 eV too high (18%). Some of the measured barriers count from H₂ dissolved in the oxide, which could move that first error by 0.1 eV (6%) either way. Those are all in Si, SiGe, SiC or SiO₂, and no other material's, passivant's or step's energy was checked. r²SCAN's anharmonic X–H stretches were on average 2.6% from 12 measured ones, some of them on free surfaces. That failed our check, as it did no better between like cases than predicting no change. Against 10 measured levels of dangling bonds at Si and SiC under SiO₂, HSE06 was 0.58 eV off on average (28% of the gap). That failed our check, as it did no better between like cases than predicting no change. On Si its +1/0 levels were on average 0.31 eV too low (28%), and its 0/−1 levels 0.13 eV too high (12%). On SiC those of a C adatom over a second-layer C, which may not be the measured centre, were 2.01 eV too high (62%). Against 46 measured levels of main-group defects in bulk crystals, placed in the middle of such stacks' channels, HSE06 gave a value for 43, and was 0.13 eV off on average (7% of the gap). That missed our marks, but beat predicting no change between like cases. Against 24 measured levels of transition metals placed likewise, HSE06 was 0.18 eV off on average (13% of the gap). That passed our check. Against 9 measured levels in insulators, which are less surely assigned, HSE06 gave a value for 7, and was 0.54 eV off on average (8% of the insulator's calculated gap), mostly too low. That missed our marks, but beat predicting no change between like cases. Against 36 measured valence offsets at insulators, HSE06 was 0.73 eV off on average (36% of their size), mostly too low. That missed our marks, but beat predicting no change between like cases. HSE06's isotropic hyperfine couplings were a median of 22% from 9 measured ones. That missed our marks, but beat predicting no change between like cases. For orthorhombic HfO₂(100) on amorphous SiO₂, the HSE06 barrier for holes from orthorhombic HfO₂ into amorphous SiO₂, as a mean over its interfaces, is 0.52 eV (52%) under the median of 2 laboratories' measurements."}, {"for": ["50%: a vacancy of O, with orthorhombic Hf₀.₅Zr₀.₅O₂"], "about": "Plane-wave PAW DFT, with waves that fade out about a cutoff of 510 eV and end at 561, the one k-point (¼, ¼, ¼) and 0.01 eV of Gaussian smearing. The meta-GGA r²SCAN and the screened hybrid HSE06 each relaxed all the atoms, at a fixed lattice. The learned potential PET-MAD proposed the forms. Each defect is in its lowest held charge, and a group such as OH is whole unless a note says otherwise. A layer's band edges are calculated apart, in the same functional on a k-mesh, and lined up by the potential at its inner atoms. They are the bulk material's, and lack a thin layer's confinement, though a monolayer's are those of the lone sheet. A crystal's have r²SCAN's shift from spin–orbit coupling, which nothing else has, and a glass's lie in the tails of its bands. Against 10 measured activation energies of H₂'s reaction with dangling bonds and of the H's loss, with zero-point terms, HSE06 was 0.35 eV off on average (16% of their size). That missed our marks, but beat predicting no change between like cases. The others' mean misses were: HISS 0.36 eV (17%), r²SCAN 0.39 eV (18%). At the Si and Ge of a channel, its barriers counted from H₂ in the gas were on average 0.33 eV too low (21%), and its energies to free an H atom 0.48 eV too high (18%). Some of the measured barriers count from H₂ dissolved in the oxide, which could move that first error by 0.1 eV (6%) either way. Those are all in Si, SiGe, SiC or SiO₂, and no other material's, passivant's or step's energy was checked. r²SCAN's anharmonic X–H stretches were on average 2.6% from 12 measured ones, some of them on free surfaces. That failed our check, as it did no better between like cases than predicting no change. Against 10 measured levels of dangling bonds at Si and SiC under SiO₂, HSE06 was 0.58 eV off on average (28% of the gap). That failed our check, as it did no better between like cases than predicting no change. On Si its +1/0 levels were on average 0.31 eV too low (28%), and its 0/−1 levels 0.13 eV too high (12%). On SiC those of a C adatom over a second-layer C, which may not be the measured centre, were 2.01 eV too high (62%). Against 46 measured levels of main-group defects in bulk crystals, placed in the middle of such stacks' channels, HSE06 gave a value for 43, and was 0.13 eV off on average (7% of the gap). That missed our marks, but beat predicting no change between like cases. Against 24 measured levels of transition metals placed likewise, HSE06 was 0.18 eV off on average (13% of the gap). That passed our check. Against 9 measured levels in insulators, which are less surely assigned, HSE06 gave a value for 7, and was 0.54 eV off on average (8% of the insulator's calculated gap), mostly too low. That missed our marks, but beat predicting no change between like cases. Against 36 measured valence offsets at insulators, HSE06 was 0.73 eV off on average (36% of their size), mostly too low. That missed our marks, but beat predicting no change between like cases. HSE06's isotropic hyperfine couplings were a median of 22% from 9 measured ones. That missed our marks, but beat predicting no change between like cases."}], "members": [{"member": "0%: a vacancy of O, with orthorhombic HfO₂", "note": "At mid-gap HSE06 has the charge +2 when bare, and +3 with the passivant. In HSE06's charge +3 the passivant has left the vacancy's neighbours, and bonds only to O229. The vacancy has itself moved or spread, so that charge's energies and levels include a rearrangement. In HSE06's charge +2 the passivant has left the vacancy's neighbours, and bonds only to O135. That charge's energies and levels are those of the open vacancy with the passivant beside it. This site's other passivants may count from the higher form, so their energies needn't compare with these. Bare: In HSE06's charge +2 the form given has rebonded, so that the defect left the site at which it was made, or spread into the glass. A level to a charge that stayed includes that rearrangement, which needn't be undone when the carrier returns. With the passivant: In HSE06's charge +3 the form given has rebonded, so that the defect left the site at which it was made, or spread into the glass. A level to a charge that stayed includes that rearrangement, which needn't be undone when the carrier returns.", "HSE06": -0.22, "HISS": -0.44, "r²SCAN": 0.04}, {"member": "50%: a vacancy of O, with orthorhombic Hf₀.₅Zr₀.₅O₂", "note": "At mid-gap HSE06 has the charge +2 when bare, and +3 with the passivant. In HSE06's charge +3 the passivant has left the vacancy's neighbours, and bonds only to O225. The vacancy has itself moved or spread, so that charge's energies and levels include a rearrangement. In HSE06's charge +2 the passivant has left the vacancy's neighbours, and bonds only to O135. That charge's energies and levels are those of the open vacancy with the passivant beside it. This site's other passivants may count from the higher form, so their energies needn't compare with these. Bare: In HSE06's charge +2 the form given has rebonded, so that the defect left the site at which it was made, or spread into the glass. A level to a charge that stayed includes that rearrangement, which needn't be undone when the carrier returns. With the passivant: In HSE06 these atoms have left their sites in the clean stack, by up to 2.2 Å: in charge +3, O244. The energies and levels of such a charge include that rearrangement.", "HSE06": -0.52, "HISS": -0.71, "r²SCAN": -0.23}], "agreement": {"margin": 0.05, "all methods": {"on_each_member's_sign": {"agree": 1, "disagree": 0, "too_close_to_tell": 1}, "on_each_pair's_order": {"agree": 1, "disagree": 0}}, "HISS against HSE06": {"on_each_member's_sign": {"agree": 2, "disagree": 0}, "on_each_pair's_order": {"agree": 1, "disagree": 0}, "mean_difference": -0.205, "mean_absolute_difference_as_percent_of_the_mean_size": 55.4, "mean_absolute_difference_in_changes_between_members_as_percent_of_their_mean_size": 10.0}, "r²SCAN against HSE06": {"on_each_member's_sign": {"agree": 1, "disagree": 0, "too_close_to_tell": 1}, "on_each_pair's_order": {"agree": 1, "disagree": 0}, "mean_difference": 0.275, "mean_absolute_difference_as_percent_of_the_mean_size": 74.3, "mean_absolute_difference_in_changes_between_members_as_percent_of_their_mean_size": 10.0}}}, {"quantity": "the level +3/+2 with the passivant, in eV over the valence edge of the material that each member names", "methods_and_checks": [{"for": ["0%: a vacancy of O, with orthorhombic HfO₂"], "about": "Plane-wave PAW DFT, with waves that fade out about a cutoff of 510 eV and end at 561, the one k-point (¼, ¼, ¼) and 0.01 eV of Gaussian smearing. The meta-GGA r²SCAN and the screened hybrid HSE06 each relaxed all the atoms, at a fixed lattice. The learned potential PET-MAD proposed the forms. Each defect is in its lowest held charge, and a group such as OH is whole unless a note says otherwise. A layer's band edges are calculated apart, in the same functional on a k-mesh, and lined up by the potential at its inner atoms. They are the bulk material's, and lack a thin layer's confinement, though a monolayer's are those of the lone sheet. A crystal's have r²SCAN's shift from spin–orbit coupling, which nothing else has, and a glass's lie in the tails of its bands. Against 10 measured activation energies of H₂'s reaction with dangling bonds and of the H's loss, with zero-point terms, HSE06 was 0.35 eV off on average (16% of their size). That missed our marks, but beat predicting no change between like cases. The others' mean misses were: HISS 0.36 eV (17%), r²SCAN 0.39 eV (18%). At the Si and Ge of a channel, its barriers counted from H₂ in the gas were on average 0.33 eV too low (21%), and its energies to free an H atom 0.48 eV too high (18%). Some of the measured barriers count from H₂ dissolved in the oxide, which could move that first error by 0.1 eV (6%) either way. Those are all in Si, SiGe, SiC or SiO₂, and no other material's, passivant's or step's energy was checked. r²SCAN's anharmonic X–H stretches were on average 2.6% from 12 measured ones, some of them on free surfaces. That failed our check, as it did no better between like cases than predicting no change. Against 10 measured levels of dangling bonds at Si and SiC under SiO₂, HSE06 was 0.58 eV off on average (28% of the gap). That failed our check, as it did no better between like cases than predicting no change. On Si its +1/0 levels were on average 0.31 eV too low (28%), and its 0/−1 levels 0.13 eV too high (12%). On SiC those of a C adatom over a second-layer C, which may not be the measured centre, were 2.01 eV too high (62%). Against 46 measured levels of main-group defects in bulk crystals, placed in the middle of such stacks' channels, HSE06 gave a value for 43, and was 0.13 eV off on average (7% of the gap). That missed our marks, but beat predicting no change between like cases. Against 24 measured levels of transition metals placed likewise, HSE06 was 0.18 eV off on average (13% of the gap). That passed our check. Against 9 measured levels in insulators, which are less surely assigned, HSE06 gave a value for 7, and was 0.54 eV off on average (8% of the insulator's calculated gap), mostly too low. That missed our marks, but beat predicting no change between like cases. Against 36 measured valence offsets at insulators, HSE06 was 0.73 eV off on average (36% of their size), mostly too low. That missed our marks, but beat predicting no change between like cases. HSE06's isotropic hyperfine couplings were a median of 22% from 9 measured ones. That missed our marks, but beat predicting no change between like cases. For orthorhombic HfO₂(100) on amorphous SiO₂, the HSE06 barrier for holes from orthorhombic HfO₂ into amorphous SiO₂, as a mean over its interfaces, is 0.52 eV (52%) under the median of 2 laboratories' measurements."}, {"for": ["50%: a vacancy of O, with orthorhombic Hf₀.₅Zr₀.₅O₂"], "about": "Plane-wave PAW DFT, with waves that fade out about a cutoff of 510 eV and end at 561, the one k-point (¼, ¼, ¼) and 0.01 eV of Gaussian smearing. The meta-GGA r²SCAN and the screened hybrid HSE06 each relaxed all the atoms, at a fixed lattice. The learned potential PET-MAD proposed the forms. Each defect is in its lowest held charge, and a group such as OH is whole unless a note says otherwise. A layer's band edges are calculated apart, in the same functional on a k-mesh, and lined up by the potential at its inner atoms. They are the bulk material's, and lack a thin layer's confinement, though a monolayer's are those of the lone sheet. A crystal's have r²SCAN's shift from spin–orbit coupling, which nothing else has, and a glass's lie in the tails of its bands. Against 10 measured activation energies of H₂'s reaction with dangling bonds and of the H's loss, with zero-point terms, HSE06 was 0.35 eV off on average (16% of their size). That missed our marks, but beat predicting no change between like cases. The others' mean misses were: HISS 0.36 eV (17%), r²SCAN 0.39 eV (18%). At the Si and Ge of a channel, its barriers counted from H₂ in the gas were on average 0.33 eV too low (21%), and its energies to free an H atom 0.48 eV too high (18%). Some of the measured barriers count from H₂ dissolved in the oxide, which could move that first error by 0.1 eV (6%) either way. Those are all in Si, SiGe, SiC or SiO₂, and no other material's, passivant's or step's energy was checked. r²SCAN's anharmonic X–H stretches were on average 2.6% from 12 measured ones, some of them on free surfaces. That failed our check, as it did no better between like cases than predicting no change. Against 10 measured levels of dangling bonds at Si and SiC under SiO₂, HSE06 was 0.58 eV off on average (28% of the gap). That failed our check, as it did no better between like cases than predicting no change. On Si its +1/0 levels were on average 0.31 eV too low (28%), and its 0/−1 levels 0.13 eV too high (12%). On SiC those of a C adatom over a second-layer C, which may not be the measured centre, were 2.01 eV too high (62%). Against 46 measured levels of main-group defects in bulk crystals, placed in the middle of such stacks' channels, HSE06 gave a value for 43, and was 0.13 eV off on average (7% of the gap). That missed our marks, but beat predicting no change between like cases. Against 24 measured levels of transition metals placed likewise, HSE06 was 0.18 eV off on average (13% of the gap). That passed our check. Against 9 measured levels in insulators, which are less surely assigned, HSE06 gave a value for 7, and was 0.54 eV off on average (8% of the insulator's calculated gap), mostly too low. That missed our marks, but beat predicting no change between like cases. Against 36 measured valence offsets at insulators, HSE06 was 0.73 eV off on average (36% of their size), mostly too low. That missed our marks, but beat predicting no change between like cases. HSE06's isotropic hyperfine couplings were a median of 22% from 9 measured ones. That missed our marks, but beat predicting no change between like cases."}], "members": [{"member": "0%: a vacancy of O, with orthorhombic HfO₂", "note": "In HSE06 these two charges are never the lowest together. In HSE06's charge +3 the passivant has left the vacancy's neighbours, and bonds only to O229. The vacancy has itself moved or spread, so that charge's energies and levels include a rearrangement. In HSE06's charge +2 the passivant has left the vacancy's neighbours, and bonds only to O135. That charge's energies and levels are those of the open vacancy with the passivant beside it. This site's other passivants may count from the higher form, so their energies needn't compare with these. Bare: In HSE06's charge +2 the form given has rebonded, so that the defect left the site at which it was made, or spread into the glass. A level to a charge that stayed includes that rearrangement, which needn't be undone when the carrier returns. With the passivant: In HSE06's charge +3 the form given has rebonded, so that the defect left the site at which it was made, or spread into the glass. A level to a charge that stayed includes that rearrangement, which needn't be undone when the carrier returns.", "HSE06": 5.18, "HISS": 5.84, "TASK": 5.09, "r²SCAN": 4.34}, {"member": "50%: a vacancy of O, with orthorhombic Hf₀.₅Zr₀.₅O₂", "note": "In HSE06 these two charges are never the lowest together. In HSE06's charge +3 the passivant has left the vacancy's neighbours, and bonds only to O225. The vacancy has itself moved or spread, so that charge's energies and levels include a rearrangement. In HSE06's charge +2 the passivant has left the vacancy's neighbours, and bonds only to O135. That charge's energies and levels are those of the open vacancy with the passivant beside it. This site's other passivants may count from the higher form, so their energies needn't compare with these. Bare: In HSE06's charge +2 the form given has rebonded, so that the defect left the site at which it was made, or spread into the glass. A level to a charge that stayed includes that rearrangement, which needn't be undone when the carrier returns. With the passivant: In HSE06 these atoms have left their sites in the clean stack, by up to 2.2 Å: in charge +3, O244. The energies and levels of such a charge include that rearrangement.", "HSE06": 4.53, "HISS": 5.17, "TASK": 3.8, "r²SCAN": 3.71}], "agreement": {"margin": 0.05, "HISS against HSE06": {"on_each_member's_sign": {"agree": 2, "disagree": 0}, "on_each_pair's_order": {"agree": 1, "disagree": 0}, "mean_difference": 0.65, "mean_absolute_difference_as_percent_of_the_mean_size": 13.4, "mean_absolute_difference_in_changes_between_members_as_percent_of_their_mean_size": 3.1}, "TASK against HSE06": {"on_each_member's_sign": {"agree": 2, "disagree": 0}, "on_each_pair's_order": {"agree": 1, "disagree": 0}, "mean_difference": -0.41, "mean_absolute_difference_as_percent_of_the_mean_size": 8.4, "mean_absolute_difference_in_changes_between_members_as_percent_of_their_mean_size": 98.5}, "r²SCAN against HSE06": {"on_each_member's_sign": {"agree": 2, "disagree": 0}, "on_each_pair's_order": {"agree": 1, "disagree": 0}, "mean_difference": -0.83, "mean_absolute_difference_as_percent_of_the_mean_size": 17.1, "mean_absolute_difference_in_changes_between_members_as_percent_of_their_mean_size": 3.1}}}, {"quantity": "the level +3/+1 with the passivant, in eV over the valence edge of the material that each member names", "methods_and_checks": [{"for": ["0%: a vacancy of O, with orthorhombic HfO₂"], "about": "Plane-wave PAW DFT, with waves that fade out about a cutoff of 510 eV and end at 561, the one k-point (¼, ¼, ¼) and 0.01 eV of Gaussian smearing. The meta-GGA r²SCAN and the screened hybrid HSE06 each relaxed all the atoms, at a fixed lattice. The learned potential PET-MAD proposed the forms. Each defect is in its lowest held charge, and a group such as OH is whole unless a note says otherwise. A layer's band edges are calculated apart, in the same functional on a k-mesh, and lined up by the potential at its inner atoms. They are the bulk material's, and lack a thin layer's confinement, though a monolayer's are those of the lone sheet. A crystal's have r²SCAN's shift from spin–orbit coupling, which nothing else has, and a glass's lie in the tails of its bands. Against 10 measured activation energies of H₂'s reaction with dangling bonds and of the H's loss, with zero-point terms, HSE06 was 0.35 eV off on average (16% of their size). That missed our marks, but beat predicting no change between like cases. The others' mean misses were: HISS 0.36 eV (17%), r²SCAN 0.39 eV (18%). At the Si and Ge of a channel, its barriers counted from H₂ in the gas were on average 0.33 eV too low (21%), and its energies to free an H atom 0.48 eV too high (18%). Some of the measured barriers count from H₂ dissolved in the oxide, which could move that first error by 0.1 eV (6%) either way. Those are all in Si, SiGe, SiC or SiO₂, and no other material's, passivant's or step's energy was checked. r²SCAN's anharmonic X–H stretches were on average 2.6% from 12 measured ones, some of them on free surfaces. That failed our check, as it did no better between like cases than predicting no change. Against 10 measured levels of dangling bonds at Si and SiC under SiO₂, HSE06 was 0.58 eV off on average (28% of the gap). That failed our check, as it did no better between like cases than predicting no change. On Si its +1/0 levels were on average 0.31 eV too low (28%), and its 0/−1 levels 0.13 eV too high (12%). On SiC those of a C adatom over a second-layer C, which may not be the measured centre, were 2.01 eV too high (62%). Against 46 measured levels of main-group defects in bulk crystals, placed in the middle of such stacks' channels, HSE06 gave a value for 43, and was 0.13 eV off on average (7% of the gap). That missed our marks, but beat predicting no change between like cases. Against 24 measured levels of transition metals placed likewise, HSE06 was 0.18 eV off on average (13% of the gap). That passed our check. Against 9 measured levels in insulators, which are less surely assigned, HSE06 gave a value for 7, and was 0.54 eV off on average (8% of the insulator's calculated gap), mostly too low. That missed our marks, but beat predicting no change between like cases. Against 36 measured valence offsets at insulators, HSE06 was 0.73 eV off on average (36% of their size), mostly too low. That missed our marks, but beat predicting no change between like cases. HSE06's isotropic hyperfine couplings were a median of 22% from 9 measured ones. That missed our marks, but beat predicting no change between like cases. For orthorhombic HfO₂(100) on amorphous SiO₂, the HSE06 barrier for holes from orthorhombic HfO₂ into amorphous SiO₂, as a mean over its interfaces, is 0.52 eV (52%) under the median of 2 laboratories' measurements."}, {"for": ["50%: a vacancy of O, with orthorhombic Hf₀.₅Zr₀.₅O₂"], "about": "Plane-wave PAW DFT, with waves that fade out about a cutoff of 510 eV and end at 561, the one k-point (¼, ¼, ¼) and 0.01 eV of Gaussian smearing. The meta-GGA r²SCAN and the screened hybrid HSE06 each relaxed all the atoms, at a fixed lattice. The learned potential PET-MAD proposed the forms. Each defect is in its lowest held charge, and a group such as OH is whole unless a note says otherwise. A layer's band edges are calculated apart, in the same functional on a k-mesh, and lined up by the potential at its inner atoms. They are the bulk material's, and lack a thin layer's confinement, though a monolayer's are those of the lone sheet. A crystal's have r²SCAN's shift from spin–orbit coupling, which nothing else has, and a glass's lie in the tails of its bands. Against 10 measured activation energies of H₂'s reaction with dangling bonds and of the H's loss, with zero-point terms, HSE06 was 0.35 eV off on average (16% of their size). That missed our marks, but beat predicting no change between like cases. The others' mean misses were: HISS 0.36 eV (17%), r²SCAN 0.39 eV (18%). At the Si and Ge of a channel, its barriers counted from H₂ in the gas were on average 0.33 eV too low (21%), and its energies to free an H atom 0.48 eV too high (18%). Some of the measured barriers count from H₂ dissolved in the oxide, which could move that first error by 0.1 eV (6%) either way. Those are all in Si, SiGe, SiC or SiO₂, and no other material's, passivant's or step's energy was checked. r²SCAN's anharmonic X–H stretches were on average 2.6% from 12 measured ones, some of them on free surfaces. That failed our check, as it did no better between like cases than predicting no change. Against 10 measured levels of dangling bonds at Si and SiC under SiO₂, HSE06 was 0.58 eV off on average (28% of the gap). That failed our check, as it did no better between like cases than predicting no change. On Si its +1/0 levels were on average 0.31 eV too low (28%), and its 0/−1 levels 0.13 eV too high (12%). On SiC those of a C adatom over a second-layer C, which may not be the measured centre, were 2.01 eV too high (62%). Against 46 measured levels of main-group defects in bulk crystals, placed in the middle of such stacks' channels, HSE06 gave a value for 43, and was 0.13 eV off on average (7% of the gap). That missed our marks, but beat predicting no change between like cases. Against 24 measured levels of transition metals placed likewise, HSE06 was 0.18 eV off on average (13% of the gap). That passed our check. Against 9 measured levels in insulators, which are less surely assigned, HSE06 gave a value for 7, and was 0.54 eV off on average (8% of the insulator's calculated gap), mostly too low. That missed our marks, but beat predicting no change between like cases. Against 36 measured valence offsets at insulators, HSE06 was 0.73 eV off on average (36% of their size), mostly too low. That missed our marks, but beat predicting no change between like cases. HSE06's isotropic hyperfine couplings were a median of 22% from 9 measured ones. That missed our marks, but beat predicting no change between like cases."}], "members": [{"member": "0%: a vacancy of O, with orthorhombic HfO₂", "note": "In HSE06's charge +3 the passivant has left the vacancy's neighbours, and bonds only to O229. The vacancy has itself moved or spread, so that charge's energies and levels include a rearrangement. In HSE06's charge +2 the passivant has left the vacancy's neighbours, and bonds only to O135. That charge's energies and levels are those of the open vacancy with the passivant beside it. This site's other passivants may count from the higher form, so their energies needn't compare with these. Bare: In HSE06's charge +2 the form given has rebonded, so that the defect left the site at which it was made, or spread into the glass. A level to a charge that stayed includes that rearrangement, which needn't be undone when the carrier returns. With the passivant: In HSE06's charge +3 the form given has rebonded, so that the defect left the site at which it was made, or spread into the glass. A level to a charge that stayed includes that rearrangement, which needn't be undone when the carrier returns.", "HSE06": 3.69, "HISS": 4.32, "TASK": 3.27, "r²SCAN": 2.84}, {"member": "50%: a vacancy of O, with orthorhombic Hf₀.₅Zr₀.₅O₂", "note": "In HSE06's charge +3 the passivant has left the vacancy's neighbours, and bonds only to O225. The vacancy has itself moved or spread, so that charge's energies and levels include a rearrangement. In HSE06's charge +2 the passivant has left the vacancy's neighbours, and bonds only to O135. That charge's energies and levels are those of the open vacancy with the passivant beside it. This site's other passivants may count from the higher form, so their energies needn't compare with these. Bare: In HSE06's charge +2 the form given has rebonded, so that the defect left the site at which it was made, or spread into the glass. A level to a charge that stayed includes that rearrangement, which needn't be undone when the carrier returns. With the passivant: In HSE06 these atoms have left their sites in the clean stack, by up to 2.2 Å: in charge +3, O244. The energies and levels of such a charge include that rearrangement.", "HSE06": 3.45, "HISS": 4.06, "TASK": 2.72, "r²SCAN": 2.63}], "agreement": {"margin": 0.05, "HISS against HSE06": {"on_each_member's_sign": {"agree": 2, "disagree": 0}, "on_each_pair's_order": {"agree": 1, "disagree": 0}, "mean_difference": 0.62, "mean_absolute_difference_as_percent_of_the_mean_size": 17.4, "mean_absolute_difference_in_changes_between_members_as_percent_of_their_mean_size": 8.3}, "TASK against HSE06": {"on_each_member's_sign": {"agree": 2, "disagree": 0}, "on_each_pair's_order": {"agree": 1, "disagree": 0}, "mean_difference": -0.575, "mean_absolute_difference_as_percent_of_the_mean_size": 16.1, "mean_absolute_difference_in_changes_between_members_as_percent_of_their_mean_size": 129.2}, "r²SCAN against HSE06": {"on_each_member's_sign": {"agree": 2, "disagree": 0}, "on_each_pair's_order": {"agree": 1, "disagree": 0}, "mean_difference": -0.835, "mean_absolute_difference_as_percent_of_the_mean_size": 23.4, "mean_absolute_difference_in_changes_between_members_as_percent_of_their_mean_size": 12.5}}}, {"quantity": "the level +2/+1 with the passivant, in eV over the valence edge of the material that each member names", "methods_and_checks": [{"for": ["0%: a vacancy of O, with orthorhombic HfO₂"], "about": "Plane-wave PAW DFT, with waves that fade out about a cutoff of 510 eV and end at 561, the one k-point (¼, ¼, ¼) and 0.01 eV of Gaussian smearing. The meta-GGA r²SCAN and the screened hybrid HSE06 each relaxed all the atoms, at a fixed lattice. The learned potential PET-MAD proposed the forms. Each defect is in its lowest held charge, and a group such as OH is whole unless a note says otherwise. A layer's band edges are calculated apart, in the same functional on a k-mesh, and lined up by the potential at its inner atoms. They are the bulk material's, and lack a thin layer's confinement, though a monolayer's are those of the lone sheet. A crystal's have r²SCAN's shift from spin–orbit coupling, which nothing else has, and a glass's lie in the tails of its bands. Against 10 measured activation energies of H₂'s reaction with dangling bonds and of the H's loss, with zero-point terms, HSE06 was 0.35 eV off on average (16% of their size). That missed our marks, but beat predicting no change between like cases. The others' mean misses were: HISS 0.36 eV (17%), r²SCAN 0.39 eV (18%). At the Si and Ge of a channel, its barriers counted from H₂ in the gas were on average 0.33 eV too low (21%), and its energies to free an H atom 0.48 eV too high (18%). Some of the measured barriers count from H₂ dissolved in the oxide, which could move that first error by 0.1 eV (6%) either way. Those are all in Si, SiGe, SiC or SiO₂, and no other material's, passivant's or step's energy was checked. r²SCAN's anharmonic X–H stretches were on average 2.6% from 12 measured ones, some of them on free surfaces. That failed our check, as it did no better between like cases than predicting no change. Against 10 measured levels of dangling bonds at Si and SiC under SiO₂, HSE06 was 0.58 eV off on average (28% of the gap). That failed our check, as it did no better between like cases than predicting no change. On Si its +1/0 levels were on average 0.31 eV too low (28%), and its 0/−1 levels 0.13 eV too high (12%). On SiC those of a C adatom over a second-layer C, which may not be the measured centre, were 2.01 eV too high (62%). Against 46 measured levels of main-group defects in bulk crystals, placed in the middle of such stacks' channels, HSE06 gave a value for 43, and was 0.13 eV off on average (7% of the gap). That missed our marks, but beat predicting no change between like cases. Against 24 measured levels of transition metals placed likewise, HSE06 was 0.18 eV off on average (13% of the gap). That passed our check. Against 9 measured levels in insulators, which are less surely assigned, HSE06 gave a value for 7, and was 0.54 eV off on average (8% of the insulator's calculated gap), mostly too low. That missed our marks, but beat predicting no change between like cases. Against 36 measured valence offsets at insulators, HSE06 was 0.73 eV off on average (36% of their size), mostly too low. That missed our marks, but beat predicting no change between like cases. HSE06's isotropic hyperfine couplings were a median of 22% from 9 measured ones. That missed our marks, but beat predicting no change between like cases. For orthorhombic HfO₂(100) on amorphous SiO₂, the HSE06 barrier for holes from orthorhombic HfO₂ into amorphous SiO₂, as a mean over its interfaces, is 0.52 eV (52%) under the median of 2 laboratories' measurements."}, {"for": ["50%: a vacancy of O, with orthorhombic Hf₀.₅Zr₀.₅O₂"], "about": "Plane-wave PAW DFT, with waves that fade out about a cutoff of 510 eV and end at 561, the one k-point (¼, ¼, ¼) and 0.01 eV of Gaussian smearing. The meta-GGA r²SCAN and the screened hybrid HSE06 each relaxed all the atoms, at a fixed lattice. The learned potential PET-MAD proposed the forms. Each defect is in its lowest held charge, and a group such as OH is whole unless a note says otherwise. A layer's band edges are calculated apart, in the same functional on a k-mesh, and lined up by the potential at its inner atoms. They are the bulk material's, and lack a thin layer's confinement, though a monolayer's are those of the lone sheet. A crystal's have r²SCAN's shift from spin–orbit coupling, which nothing else has, and a glass's lie in the tails of its bands. Against 10 measured activation energies of H₂'s reaction with dangling bonds and of the H's loss, with zero-point terms, HSE06 was 0.35 eV off on average (16% of their size). That missed our marks, but beat predicting no change between like cases. The others' mean misses were: HISS 0.36 eV (17%), r²SCAN 0.39 eV (18%). At the Si and Ge of a channel, its barriers counted from H₂ in the gas were on average 0.33 eV too low (21%), and its energies to free an H atom 0.48 eV too high (18%). Some of the measured barriers count from H₂ dissolved in the oxide, which could move that first error by 0.1 eV (6%) either way. Those are all in Si, SiGe, SiC or SiO₂, and no other material's, passivant's or step's energy was checked. r²SCAN's anharmonic X–H stretches were on average 2.6% from 12 measured ones, some of them on free surfaces. That failed our check, as it did no better between like cases than predicting no change. Against 10 measured levels of dangling bonds at Si and SiC under SiO₂, HSE06 was 0.58 eV off on average (28% of the gap). That failed our check, as it did no better between like cases than predicting no change. On Si its +1/0 levels were on average 0.31 eV too low (28%), and its 0/−1 levels 0.13 eV too high (12%). On SiC those of a C adatom over a second-layer C, which may not be the measured centre, were 2.01 eV too high (62%). Against 46 measured levels of main-group defects in bulk crystals, placed in the middle of such stacks' channels, HSE06 gave a value for 43, and was 0.13 eV off on average (7% of the gap). That missed our marks, but beat predicting no change between like cases. Against 24 measured levels of transition metals placed likewise, HSE06 was 0.18 eV off on average (13% of the gap). That passed our check. Against 9 measured levels in insulators, which are less surely assigned, HSE06 gave a value for 7, and was 0.54 eV off on average (8% of the insulator's calculated gap), mostly too low. That missed our marks, but beat predicting no change between like cases. Against 36 measured valence offsets at insulators, HSE06 was 0.73 eV off on average (36% of their size), mostly too low. That missed our marks, but beat predicting no change between like cases. HSE06's isotropic hyperfine couplings were a median of 22% from 9 measured ones. That missed our marks, but beat predicting no change between like cases."}], "members": [{"member": "0%: a vacancy of O, with orthorhombic HfO₂", "note": "In HSE06 these two charges are never the lowest together. In HSE06's charge +3 the passivant has left the vacancy's neighbours, and bonds only to O229. The vacancy has itself moved or spread, so that charge's energies and levels include a rearrangement. In HSE06's charge +2 the passivant has left the vacancy's neighbours, and bonds only to O135. That charge's energies and levels are those of the open vacancy with the passivant beside it. This site's other passivants may count from the higher form, so their energies needn't compare with these. Bare: In HSE06's charge +2 the form given has rebonded, so that the defect left the site at which it was made, or spread into the glass. A level to a charge that stayed includes that rearrangement, which needn't be undone when the carrier returns. With the passivant: In HSE06's charge +3 the form given has rebonded, so that the defect left the site at which it was made, or spread into the glass. A level to a charge that stayed includes that rearrangement, which needn't be undone when the carrier returns.", "HSE06": 2.21, "HISS": 2.79, "TASK": 1.44, "r²SCAN": 1.35}, {"member": "50%: a vacancy of O, with orthorhombic Hf₀.₅Zr₀.₅O₂", "note": "In HSE06 these two charges are never the lowest together. In HSE06's charge +3 the passivant has left the vacancy's neighbours, and bonds only to O225. The vacancy has itself moved or spread, so that charge's energies and levels include a rearrangement. In HSE06's charge +2 the passivant has left the vacancy's neighbours, and bonds only to O135. That charge's energies and levels are those of the open vacancy with the passivant beside it. This site's other passivants may count from the higher form, so their energies needn't compare with these. Bare: In HSE06's charge +2 the form given has rebonded, so that the defect left the site at which it was made, or spread into the glass. A level to a charge that stayed includes that rearrangement, which needn't be undone when the carrier returns. With the passivant: In HSE06 these atoms have left their sites in the clean stack, by up to 2.2 Å: in charge +3, O244. The energies and levels of such a charge include that rearrangement.", "HSE06": 2.36, "HISS": 2.94, "TASK": 1.64, "r²SCAN": 1.55}], "agreement": {"margin": 0.05, "HISS against HSE06": {"on_each_member's_sign": {"agree": 2, "disagree": 0}, "on_each_pair's_order": {"agree": 1, "disagree": 0}, "mean_difference": 0.58, "mean_absolute_difference_as_percent_of_the_mean_size": 25.4, "mean_absolute_difference_in_changes_between_members_as_percent_of_their_mean_size": 0.0}, "TASK against HSE06": {"on_each_member's_sign": {"agree": 2, "disagree": 0}, "on_each_pair's_order": {"agree": 1, "disagree": 0}, "mean_difference": -0.745, "mean_absolute_difference_as_percent_of_the_mean_size": 32.6, "mean_absolute_difference_in_changes_between_members_as_percent_of_their_mean_size": 33.3}, "r²SCAN against HSE06": {"on_each_member's_sign": {"agree": 2, "disagree": 0}, "on_each_pair's_order": {"agree": 1, "disagree": 0}, "mean_difference": -0.835, "mean_absolute_difference_as_percent_of_the_mean_size": 36.5, "mean_absolute_difference_in_changes_between_members_as_percent_of_their_mean_size": 33.3}}}, {"quantity": "the level +1/0 with the passivant, in eV over the valence edge of the material that each member names", "methods_and_checks": [{"for": ["0%: a vacancy of O, with orthorhombic HfO₂"], "about": "Plane-wave PAW DFT, with waves that fade out about a cutoff of 510 eV and end at 561, the one k-point (¼, ¼, ¼) and 0.01 eV of Gaussian smearing. The meta-GGA r²SCAN and the screened hybrid HSE06 each relaxed all the atoms, at a fixed lattice. The learned potential PET-MAD proposed the forms. Each defect is in its lowest held charge, and a group such as OH is whole unless a note says otherwise. A layer's band edges are calculated apart, in the same functional on a k-mesh, and lined up by the potential at its inner atoms. They are the bulk material's, and lack a thin layer's confinement, though a monolayer's are those of the lone sheet. A crystal's have r²SCAN's shift from spin–orbit coupling, which nothing else has, and a glass's lie in the tails of its bands. Against 10 measured activation energies of H₂'s reaction with dangling bonds and of the H's loss, with zero-point terms, HSE06 was 0.35 eV off on average (16% of their size). That missed our marks, but beat predicting no change between like cases. The others' mean misses were: HISS 0.36 eV (17%), r²SCAN 0.39 eV (18%). At the Si and Ge of a channel, its barriers counted from H₂ in the gas were on average 0.33 eV too low (21%), and its energies to free an H atom 0.48 eV too high (18%). Some of the measured barriers count from H₂ dissolved in the oxide, which could move that first error by 0.1 eV (6%) either way. Those are all in Si, SiGe, SiC or SiO₂, and no other material's, passivant's or step's energy was checked. r²SCAN's anharmonic X–H stretches were on average 2.6% from 12 measured ones, some of them on free surfaces. That failed our check, as it did no better between like cases than predicting no change. Against 10 measured levels of dangling bonds at Si and SiC under SiO₂, HSE06 was 0.58 eV off on average (28% of the gap). That failed our check, as it did no better between like cases than predicting no change. On Si its +1/0 levels were on average 0.31 eV too low (28%), and its 0/−1 levels 0.13 eV too high (12%). On SiC those of a C adatom over a second-layer C, which may not be the measured centre, were 2.01 eV too high (62%). Against 46 measured levels of main-group defects in bulk crystals, placed in the middle of such stacks' channels, HSE06 gave a value for 43, and was 0.13 eV off on average (7% of the gap). That missed our marks, but beat predicting no change between like cases. Against 24 measured levels of transition metals placed likewise, HSE06 was 0.18 eV off on average (13% of the gap). That passed our check. Against 9 measured levels in insulators, which are less surely assigned, HSE06 gave a value for 7, and was 0.54 eV off on average (8% of the insulator's calculated gap), mostly too low. That missed our marks, but beat predicting no change between like cases. Against 36 measured valence offsets at insulators, HSE06 was 0.73 eV off on average (36% of their size), mostly too low. That missed our marks, but beat predicting no change between like cases. HSE06's isotropic hyperfine couplings were a median of 22% from 9 measured ones. That missed our marks, but beat predicting no change between like cases. For orthorhombic HfO₂(100) on amorphous SiO₂, the HSE06 barrier for holes from orthorhombic HfO₂ into amorphous SiO₂, as a mean over its interfaces, is 0.52 eV (52%) under the median of 2 laboratories' measurements."}, {"for": ["50%: a vacancy of O, with orthorhombic Hf₀.₅Zr₀.₅O₂"], "about": "Plane-wave PAW DFT, with waves that fade out about a cutoff of 510 eV and end at 561, the one k-point (¼, ¼, ¼) and 0.01 eV of Gaussian smearing. The meta-GGA r²SCAN and the screened hybrid HSE06 each relaxed all the atoms, at a fixed lattice. The learned potential PET-MAD proposed the forms. Each defect is in its lowest held charge, and a group such as OH is whole unless a note says otherwise. A layer's band edges are calculated apart, in the same functional on a k-mesh, and lined up by the potential at its inner atoms. They are the bulk material's, and lack a thin layer's confinement, though a monolayer's are those of the lone sheet. A crystal's have r²SCAN's shift from spin–orbit coupling, which nothing else has, and a glass's lie in the tails of its bands. Against 10 measured activation energies of H₂'s reaction with dangling bonds and of the H's loss, with zero-point terms, HSE06 was 0.35 eV off on average (16% of their size). That missed our marks, but beat predicting no change between like cases. The others' mean misses were: HISS 0.36 eV (17%), r²SCAN 0.39 eV (18%). At the Si and Ge of a channel, its barriers counted from H₂ in the gas were on average 0.33 eV too low (21%), and its energies to free an H atom 0.48 eV too high (18%). Some of the measured barriers count from H₂ dissolved in the oxide, which could move that first error by 0.1 eV (6%) either way. Those are all in Si, SiGe, SiC or SiO₂, and no other material's, passivant's or step's energy was checked. r²SCAN's anharmonic X–H stretches were on average 2.6% from 12 measured ones, some of them on free surfaces. That failed our check, as it did no better between like cases than predicting no change. Against 10 measured levels of dangling bonds at Si and SiC under SiO₂, HSE06 was 0.58 eV off on average (28% of the gap). That failed our check, as it did no better between like cases than predicting no change. On Si its +1/0 levels were on average 0.31 eV too low (28%), and its 0/−1 levels 0.13 eV too high (12%). On SiC those of a C adatom over a second-layer C, which may not be the measured centre, were 2.01 eV too high (62%). Against 46 measured levels of main-group defects in bulk crystals, placed in the middle of such stacks' channels, HSE06 gave a value for 43, and was 0.13 eV off on average (7% of the gap). That missed our marks, but beat predicting no change between like cases. Against 24 measured levels of transition metals placed likewise, HSE06 was 0.18 eV off on average (13% of the gap). That passed our check. Against 9 measured levels in insulators, which are less surely assigned, HSE06 gave a value for 7, and was 0.54 eV off on average (8% of the insulator's calculated gap), mostly too low. That missed our marks, but beat predicting no change between like cases. Against 36 measured valence offsets at insulators, HSE06 was 0.73 eV off on average (36% of their size), mostly too low. That missed our marks, but beat predicting no change between like cases. HSE06's isotropic hyperfine couplings were a median of 22% from 9 measured ones. That missed our marks, but beat predicting no change between like cases."}], "members": [{"member": "0%: a vacancy of O, with orthorhombic HfO₂", "note": "In HSE06 these two charges are never the lowest together. In HSE06's charge +3 the passivant has left the vacancy's neighbours, and bonds only to O229. The vacancy has itself moved or spread, so that charge's energies and levels include a rearrangement. In HSE06's charge +2 the passivant has left the vacancy's neighbours, and bonds only to O135. That charge's energies and levels are those of the open vacancy with the passivant beside it. This site's other passivants may count from the higher form, so their energies needn't compare with these. Bare: In HSE06's charge +2 the form given has rebonded, so that the defect left the site at which it was made, or spread into the glass. A level to a charge that stayed includes that rearrangement, which needn't be undone when the carrier returns. With the passivant: In HSE06's charge +3 the form given has rebonded, so that the defect left the site at which it was made, or spread into the glass. A level to a charge that stayed includes that rearrangement, which needn't be undone when the carrier returns.", "HSE06": 5.62, "HISS": 6.37, "TASK": 5.28, "r²SCAN": 4.78}, {"member": "50%: a vacancy of O, with orthorhombic Hf₀.₅Zr₀.₅O₂", "note": "In HSE06's charge +3 the passivant has left the vacancy's neighbours, and bonds only to O225. The vacancy has itself moved or spread, so that charge's energies and levels include a rearrangement. In HSE06's charge +2 the passivant has left the vacancy's neighbours, and bonds only to O135. That charge's energies and levels are those of the open vacancy with the passivant beside it. This site's other passivants may count from the higher form, so their energies needn't compare with these. Bare: In HSE06's charge +2 the form given has rebonded, so that the defect left the site at which it was made, or spread into the glass. A level to a charge that stayed includes that rearrangement, which needn't be undone when the carrier returns. With the passivant: In HSE06 these atoms have left their sites in the clean stack, by up to 2.2 Å: in charge +3, O244. The energies and levels of such a charge include that rearrangement.", "HSE06": 5.24, "HISS": 5.89, "TASK": 4.96}], "agreement": {"margin": 0.05, "HISS against HSE06": {"on_each_member's_sign": {"agree": 2, "disagree": 0}, "on_each_pair's_order": {"agree": 1, "disagree": 0}, "mean_difference": 0.7, "mean_absolute_difference_as_percent_of_the_mean_size": 12.9, "mean_absolute_difference_in_changes_between_members_as_percent_of_their_mean_size": 26.3}, "TASK against HSE06": {"on_each_member's_sign": {"agree": 2, "disagree": 0}, "on_each_pair's_order": {"agree": 1, "disagree": 0}, "mean_difference": -0.31, "mean_absolute_difference_as_percent_of_the_mean_size": 5.7, "mean_absolute_difference_in_changes_between_members_as_percent_of_their_mean_size": 15.8}}}, {"quantity": "the level 0/−1 with the passivant, in eV over the valence edge of the material that each member names", "methods_and_checks": [{"for": ["0%: a vacancy of O, with orthorhombic HfO₂"], "about": "Plane-wave PAW DFT, with waves that fade out about a cutoff of 510 eV and end at 561, the one k-point (¼, ¼, ¼) and 0.01 eV of Gaussian smearing. The meta-GGA r²SCAN and the screened hybrid HSE06 each relaxed all the atoms, at a fixed lattice. The learned potential PET-MAD proposed the forms. Each defect is in its lowest held charge, and a group such as OH is whole unless a note says otherwise. A layer's band edges are calculated apart, in the same functional on a k-mesh, and lined up by the potential at its inner atoms. They are the bulk material's, and lack a thin layer's confinement, though a monolayer's are those of the lone sheet. A crystal's have r²SCAN's shift from spin–orbit coupling, which nothing else has, and a glass's lie in the tails of its bands. Against 10 measured activation energies of H₂'s reaction with dangling bonds and of the H's loss, with zero-point terms, HSE06 was 0.35 eV off on average (16% of their size). That missed our marks, but beat predicting no change between like cases. The others' mean misses were: HISS 0.36 eV (17%), r²SCAN 0.39 eV (18%). At the Si and Ge of a channel, its barriers counted from H₂ in the gas were on average 0.33 eV too low (21%), and its energies to free an H atom 0.48 eV too high (18%). Some of the measured barriers count from H₂ dissolved in the oxide, which could move that first error by 0.1 eV (6%) either way. Those are all in Si, SiGe, SiC or SiO₂, and no other material's, passivant's or step's energy was checked. r²SCAN's anharmonic X–H stretches were on average 2.6% from 12 measured ones, some of them on free surfaces. That failed our check, as it did no better between like cases than predicting no change. Against 10 measured levels of dangling bonds at Si and SiC under SiO₂, HSE06 was 0.58 eV off on average (28% of the gap). That failed our check, as it did no better between like cases than predicting no change. On Si its +1/0 levels were on average 0.31 eV too low (28%), and its 0/−1 levels 0.13 eV too high (12%). On SiC those of a C adatom over a second-layer C, which may not be the measured centre, were 2.01 eV too high (62%). Against 46 measured levels of main-group defects in bulk crystals, placed in the middle of such stacks' channels, HSE06 gave a value for 43, and was 0.13 eV off on average (7% of the gap). That missed our marks, but beat predicting no change between like cases. Against 24 measured levels of transition metals placed likewise, HSE06 was 0.18 eV off on average (13% of the gap). That passed our check. Against 9 measured levels in insulators, which are less surely assigned, HSE06 gave a value for 7, and was 0.54 eV off on average (8% of the insulator's calculated gap), mostly too low. That missed our marks, but beat predicting no change between like cases. Against 36 measured valence offsets at insulators, HSE06 was 0.73 eV off on average (36% of their size), mostly too low. That missed our marks, but beat predicting no change between like cases. HSE06's isotropic hyperfine couplings were a median of 22% from 9 measured ones. That missed our marks, but beat predicting no change between like cases. For orthorhombic HfO₂(100) on amorphous SiO₂, the HSE06 barrier for holes from orthorhombic HfO₂ into amorphous SiO₂, as a mean over its interfaces, is 0.52 eV (52%) under the median of 2 laboratories' measurements."}, {"for": ["50%: a vacancy of O, with orthorhombic Hf₀.₅Zr₀.₅O₂"], "about": "Plane-wave PAW DFT, with waves that fade out about a cutoff of 510 eV and end at 561, the one k-point (¼, ¼, ¼) and 0.01 eV of Gaussian smearing. The meta-GGA r²SCAN and the screened hybrid HSE06 each relaxed all the atoms, at a fixed lattice. The learned potential PET-MAD proposed the forms. Each defect is in its lowest held charge, and a group such as OH is whole unless a note says otherwise. A layer's band edges are calculated apart, in the same functional on a k-mesh, and lined up by the potential at its inner atoms. They are the bulk material's, and lack a thin layer's confinement, though a monolayer's are those of the lone sheet. A crystal's have r²SCAN's shift from spin–orbit coupling, which nothing else has, and a glass's lie in the tails of its bands. Against 10 measured activation energies of H₂'s reaction with dangling bonds and of the H's loss, with zero-point terms, HSE06 was 0.35 eV off on average (16% of their size). That missed our marks, but beat predicting no change between like cases. The others' mean misses were: HISS 0.36 eV (17%), r²SCAN 0.39 eV (18%). At the Si and Ge of a channel, its barriers counted from H₂ in the gas were on average 0.33 eV too low (21%), and its energies to free an H atom 0.48 eV too high (18%). Some of the measured barriers count from H₂ dissolved in the oxide, which could move that first error by 0.1 eV (6%) either way. Those are all in Si, SiGe, SiC or SiO₂, and no other material's, passivant's or step's energy was checked. r²SCAN's anharmonic X–H stretches were on average 2.6% from 12 measured ones, some of them on free surfaces. That failed our check, as it did no better between like cases than predicting no change. Against 10 measured levels of dangling bonds at Si and SiC under SiO₂, HSE06 was 0.58 eV off on average (28% of the gap). That failed our check, as it did no better between like cases than predicting no change. On Si its +1/0 levels were on average 0.31 eV too low (28%), and its 0/−1 levels 0.13 eV too high (12%). On SiC those of a C adatom over a second-layer C, which may not be the measured centre, were 2.01 eV too high (62%). Against 46 measured levels of main-group defects in bulk crystals, placed in the middle of such stacks' channels, HSE06 gave a value for 43, and was 0.13 eV off on average (7% of the gap). That missed our marks, but beat predicting no change between like cases. Against 24 measured levels of transition metals placed likewise, HSE06 was 0.18 eV off on average (13% of the gap). That passed our check. Against 9 measured levels in insulators, which are less surely assigned, HSE06 gave a value for 7, and was 0.54 eV off on average (8% of the insulator's calculated gap), mostly too low. That missed our marks, but beat predicting no change between like cases. Against 36 measured valence offsets at insulators, HSE06 was 0.73 eV off on average (36% of their size), mostly too low. That missed our marks, but beat predicting no change between like cases. HSE06's isotropic hyperfine couplings were a median of 22% from 9 measured ones. That missed our marks, but beat predicting no change between like cases."}], "members": [{"member": "0%: a vacancy of O, with orthorhombic HfO₂", "note": "In HSE06 these two charges are never the lowest together. In HSE06's charge +3 the passivant has left the vacancy's neighbours, and bonds only to O229. The vacancy has itself moved or spread, so that charge's energies and levels include a rearrangement. In HSE06's charge +2 the passivant has left the vacancy's neighbours, and bonds only to O135. That charge's energies and levels are those of the open vacancy with the passivant beside it. This site's other passivants may count from the higher form, so their energies needn't compare with these. Bare: In HSE06's charge +2 the form given has rebonded, so that the defect left the site at which it was made, or spread into the glass. A level to a charge that stayed includes that rearrangement, which needn't be undone when the carrier returns. With the passivant: In HSE06's charge +3 the form given has rebonded, so that the defect left the site at which it was made, or spread into the glass. A level to a charge that stayed includes that rearrangement, which needn't be undone when the carrier returns.", "HSE06": 5.49, "HISS": 6.22, "TASK": 5.22, "r²SCAN": 4.69}, {"member": "50%: a vacancy of O, with orthorhombic Hf₀.₅Zr₀.₅O₂", "note": "In HSE06's charge +3 the passivant has left the vacancy's neighbours, and bonds only to O225. The vacancy has itself moved or spread, so that charge's energies and levels include a rearrangement. In HSE06's charge +2 the passivant has left the vacancy's neighbours, and bonds only to O135. That charge's energies and levels are those of the open vacancy with the passivant beside it. This site's other passivants may count from the higher form, so their energies needn't compare with these. Bare: In HSE06's charge +2 the form given has rebonded, so that the defect left the site at which it was made, or spread into the glass. A level to a charge that stayed includes that rearrangement, which needn't be undone when the carrier returns. With the passivant: In HSE06 these atoms have left their sites in the clean stack, by up to 2.2 Å: in charge +3, O244. The energies and levels of such a charge include that rearrangement.", "HSE06": 5.75, "HISS": 6.64, "TASK": 5.23}], "agreement": {"margin": 0.05, "HISS against HSE06": {"on_each_member's_sign": {"agree": 2, "disagree": 0}, "on_each_pair's_order": {"agree": 1, "disagree": 0}, "mean_difference": 0.81, "mean_absolute_difference_as_percent_of_the_mean_size": 14.4, "mean_absolute_difference_in_changes_between_members_as_percent_of_their_mean_size": 61.5}, "TASK against HSE06": {"on_each_member's_sign": {"agree": 2, "disagree": 0}, "on_each_pair's_order": {"agree": 0, "disagree": 0, "too_close_to_tell": 1}, "mean_difference": -0.395, "mean_absolute_difference_as_percent_of_the_mean_size": 7.0, "mean_absolute_difference_in_changes_between_members_as_percent_of_their_mean_size": 96.2}}}]}